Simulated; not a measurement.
{"formula": "ScSb3Te6", "space_group": "R-3m", "property": "electronic permittivity and Born charges", "method": {"name": "HSE06 perturbation theory, with the ions held, on the structure from r²SCAN+rVV10", "program": "dft", "known_error": "In our tests of HSE06 on 19 crystals without moments, the electronic permittivity was typically 2% from the measured one, and at worst 35% too low."}, "notes": ["The structure's stability wasn't tested in HSE06.", "The values leave out spin–orbit coupling.", "The remaining notes are on the crystal's structure and ground state.", "Without spin–orbit coupling, a narrow gap in r²SCAN+rVV10 of a compound of Sb, Te, Hg or Tl can be too wide as well as too narrow."], "caution": "Some of these results are doubtful; see the notes after them.", "structure": {"cell": {"a": 8.486, "c": 31.159}, "sites": [["Sc", "6c", 0, 0, 0.3897], ["Sb", "18h", 0.166, 0.834, 0.9348], ["Te", "3a", 0, 0, 0], ["Te", "6c", 0, 0, 0.2133], ["Te", "9e", 0.5, 0, 0], ["Te", "18h", 0.1575, 0.8425, 0.5524]], "relaxed_in": "r²SCAN+rVV10", "starting_structure": "an ordered model of a disordered alloy, made by putting other elements into a structure from the Materials Project or the Crystallography Open Database and relaxing it with the learned potential PET-OMat"}, "values": {"electronic_permittivity": null, "refractive_index": null, "principal_refractive_indices": null, "birefringence": null, "reflectance_below_the_gap": null, "electronic_polarisability_Å3_per_formula_unit": null, "electronic_permittivity_tensor": null, "born_charges_e": null}, "ground_state": {"method": "r²SCAN+rVV10", "program": "dft", "energy_above_hull_meV_per_atom": 8, "magnetic_order": "none"}, "notes_on_the_results": {"notes": ["The numbers that follow are only as calculated, and are too unsure to count as results. The response to a field didn't converge with the k-points of our usual mesh, and no finer one was run.", "Electronic permittivity ε∞, with the ions held: 20.65 in the plane of a and b and 11.44 along c, with a mean of 17.58. Well below the gap and above the vibrations, the mean gives a refractive index of 4.193, and the birefringence is 1.162, with the lower index for a field along c.", "Born charges in e, as means over directions: Sc +2.49 (principal values +0.75, +3.36 and +3.36), Sb +6.16 (principal values +3.03, +7.01 and +8.44), Te1 −5.63 (principal values −6.35, −6.35 and −4.19), Te2 −3.60 (principal values −5.00, −5.00 and −0.80), Te3 −4.07 (principal values −5.15, −4.17 and −2.90), Te4 −2.82 (principal values −4.60, −3.15 and −0.71).", "Where the gap without exact exchange is narrow or closed, as it is here, HSE06's electronic permittivity can be far off."]}, "run_times": {"this_property": ["HSE06 single point (20 atoms, 16 k-points): 36 s on 16 vCPUs (AMD EPYC).", "HSE06 DFPT permittivity and Born charges with their ground state (20 atoms, 16 k-points): 20 min on 32 vCPUs (AMD EPYC).", "Together these used 11 vCPU-hours."]}}